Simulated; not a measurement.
{"material": "amorphous SiO₂/largely crystalline HfO₂ with an oxide layer of Th, at 3.6×10¹⁴ cations/cm²", "family": "thinner and thicker dipole layers between amorphous silica and largely crystalline hafnia", "design": {"dopant": "Th", "codopant": null, "share": 50, "cations": 4}, "added_cations_1e14_per_cm2": {"Th": 3.63}, "method": "Learned potentials made this structure. NEP89 quenched the two films, and PET-MAD relaxed them, and then, with every mass set to 25 u, melted the middle of the stack at 5000 K, held it at 3200 K for 4.5 ps, cooled it to 1400 K in 9 ps and then to 100 K, and relaxed it. r²SCAN at 500 eV (PAW, Γ point, dipole correction) then relaxed it for up to 12 steps, towards 0.12 eV/Å. Atoms tagged 0 stayed where the potentials put them, and those tagged 2 moved as one body. The undoped stacks' and crystalline oxides' values were calculated beforehand in the DFT code, with the same PAW files. A threshold shift is the vacuum step of a blank, which is the same stack with a layer of HfO₂, less this stack's. The blank's layer has as many cations as this one. What HSE06 adds to the blank is taken from a blank with eight. No cell was tested for whether bonds still join the silica to the hafnia.", "check_against_measurements": "At this dose the method failed its check. With La, Al and Y, mean shifts from the blank were 0.165 V off, where predicting no shift gives 0.166, though the three came out in the measured order. From the stack with no layer, which wasn't the check's zero, they were 0.05 V off. The measured values were interpolated or scaled from other doses, and the other elements and quantities are unchecked at this one. No measured shift was compared for Th.", "limits": "There is no silicon channel, gate metal or fixed charge, and the layer was put at the interface by hand. The potentials have no explicit long-range electrostatics. PET-MAD's energies favour large dipoles more than r²SCAN's do, so it probably exaggerates differences between layers. The slab's free faces can set its gap. The melt's height is fixed by an assumed volume for each oxide, which the added thickness mostly repeats.", "note": "This is one small glass. Its step scatters from glass to glass by 0.6 to 1.2 V, depending on the layer, so only the mean of many is a prediction. A state's shares are as the DFT code divides it among the atoms, and another division would give other shares.", "zero_of_the_shifts": "The blank only adds HfO₂ to HfO₂, which should shift nothing, yet its vacuum step lies 0.21 ± 0.05 V from that of the stack with no layer, for an unknown cause. So the zero of these shifts is unsure by about that much, and those from the blank were mostly more negative than the measured ones.", "threshold_shift_of_all_cells_V": {"mean": -0.391, "standard_error": 0.071, "cells": 128, "mean_from_the_stack_with_no_layer": -0.178}, "r2SCAN": {"vacuum_step_hafnia_less_silica_eV": -0.476, "slab_gap_eV": 3.283, "highest_filled_state_shares": {"Si": 0.0, "O": 0.94, "Hf": 0.06, "Th": 0.0}, "lowest_empty_state_shares": {"Si": 0.0, "O": 0.42, "Hf": 0.57, "Th": 0.0}, "threshold_shift_V": -1.692, "largest_force_left_eV_per_angstrom": 0.047, "dopants": {"Th": {"effective_coordination_number": 5.64, "oxygen_bond_angstrom": 2.351, "share_of_its_oxygens_on_Si": 0.26, "share_of_its_oxygens_on_Hf": 0.79}}, "Si_O_Si_bridges": 45, "oxygens_on_one_Si": 6, "O_O_bonds": 0}, "structure_from_the_learned_potentials": {"cell_angstrom": [10.5, 10.5, 29.0], "elements": "Si Si O O Si O Si O Si Si O O O O O O Si O O Si O O Si O O O O O Si O O O O Si O O Si Si O O Si O Si Si O O Si Si O O O O O O Si O O O O O O O Si O O Si O Si Si O O Si O O O O O O Hf O Hf O O O Hf O O O O O O O Hf O O Hf O O O Hf O Hf Hf Hf Hf O Hf O Hf Hf O Hf O O O O O Hf O O Hf Hf O O Hf Hf O O O O O O O O O Hf Hf O O O Hf O Hf Hf O O O Th O O Th Th O O Th O", "tags": "010100001110000111011110010011111110011000011100010101100011100111101110222111122111211111221222111121221221211221212112212121111211122211211112111111111111", "positions_angstrom": [[4.026, 0.804, 6.414], [8.132, 3.719, 12.267], [7.85, 9.579, 5.568], [7.562, 6.697, 10.243], [6.425, 9.243, 6.326], [7.815, 1.216, 8.782], [9.622, 6.257, 6.244], [5.628, 2.714, 9.062], [4.669, 8.057, 11.026], [3.104, 4.047, 11.859], [2.708, 5.577, 12.017], [0.784, 2.546, 5.723], [5.471, 4.987, 5.775], [0.204, 5.222, 5.543], [9.85, 6.064, 7.862], [5.229, 7.715, 9.518], [6.933, 2.118, 9.866], [1.628, 10.102, 9.925], [6.724, 6.075, 7.836], [6.27, 6.486, 9.299], [0.094, 4.057, 9.869], [3.636, 3.718, 10.41], [0.925, 2.749, 10.39], [9.876, 7.841, 5.896], [8.093, 5.905, 5.734], [0.548, 6.991, 11.868], [2.8, 4.302, 5.663], [1.184, 4.244, 7.736], [7.175, 6.674, 11.825], [6.17, 1.223, 10.947], [1.494, 6.24, 9.56], [2.05, 2.096, 9.407], [7.539, 5.263, 12.492], [4.736, 4.006, 9.311], [5.582, 5.19, 9.968], [3.598, 0.368, 7.948], [8.024, 10.09, 8.692], [1.9, 6.695, 11.1], [5.629, 7.144, 12.024], [4.524, 2.376, 6.258], [1.084, 0.961, 6.027], [5.212, 10.276, 5.942], [9.383, 9.387, 6.138], [8.38, 9.33, 11.754], [0.085, 1.469, 10.933], [4.922, 0.967, 13.295], [1.238, 4.073, 6.124], [2.177, 0.593, 8.736], [4.113, 4.438, 7.915], [4.276, 0.816, 18.343], [6.049, 7.687, 5.927], [3.082, 7.808, 11.019], [2.629, 0.649, 5.546], [8.004, 9.462, 10.181], [3.99, 2.159, 13.939], [6.734, 9.429, 7.928], [9.28, 9.691, 7.743], [1.032, 0.646, 7.614], [7.824, 3.216, 10.705], [1.67, 3.219, 11.837], [1.749, 10.341, 12.552], [10.432, 10.447, 5.445], [4.257, 4.004, 6.358], [7.281, 10.174, 12.644], [9.7, 4.012, 12.739], [0.776, 10.493, 11.312], [9.94, 9.663, 11.812], [0.467, 5.274, 8.756], [5.808, 0.243, 12.144], [8.223, 7.808, 12.42], [4.922, 9.568, 11.49], [6.55, 6.152, 6.241], [5.582, 9.745, 22.743], [8.047, 8.326, 21.4], [3.032, 9.868, 22.856], [3.591, 9.35, 14.952], [9.54, 8.42, 18.222], [0.089, 1.571, 20.676], [3.742, 4.794, 18.972], [0.055, 9.896, 22.899], [9.884, 1.322, 22.546], [5.282, 5.171, 20.645], [0.332, 8.102, 20.785], [9.248, 4.477, 18.072], [9.65, 4.659, 22.413], [4.923, 6.058, 17.811], [6.876, 10.071, 19.144], [2.449, 0.739, 16.524], [0.628, 2.575, 18.078], [0.328, 6.328, 17.472], [3.143, 6.526, 22.784], [8.072, 4.474, 21.229], [6.199, 1.628, 18.734], [0.647, 2.985, 22.693], [8.516, 6.352, 22.874], [6.803, 9.93, 21.173], [6.426, 0.5, 16.655], [2.395, 1.912, 14.13], [5.219, 3.408, 18.181], [0.685, 4.365, 16.914], [5.611, 1.27, 20.937], [5.816, 7.692, 18.543], [4.287, 8.208, 22.295], [1.976, 2.981, 21.167], [8.216, 9.815, 17.452], [2.799, 8.235, 20.88], [1.688, 9.932, 21.25], [7.235, 8.059, 17.144], [4.338, 1.022, 22.547], [2.253, 1.254, 18.409], [7.412, 6.572, 19.282], [9.709, 8.001, 22.451], [0.456, 6.411, 22.755], [5.493, 8.208, 20.55], [2.877, 4.773, 20.94], [10.206, 1.295, 13.938], [5.864, 1.712, 23.555], [0.634, 2.997, 13.863], [4.612, 5.691, 15.134], [8.734, 2.931, 23.255], [7.013, 6.3, 21.357], [8.762, 6.517, 17.59], [8.122, 0.842, 21.825], [7.46, 2.558, 19.976], [4.406, 4.909, 22.449], [5.247, 4.162, 16.262], [1.796, 8.62, 16.88], [8.851, 6.332, 15.624], [2.301, 6.488, 19.154], [3.563, 2.986, 22.618], [1.491, 10.046, 19.216], [2.711, 4.64, 17.147], [1.224, 7.799, 14.507], [5.635, 6.738, 22.731], [2.817, 1.117, 21.026], [1.77, 6.436, 21.186], [9.301, 2.826, 19.155], [4.519, 8.691, 17.33], [6.095, 4.264, 23.235], [0.35, 4.626, 20.757], [4.428, 10.464, 16.447], [8.403, 1.492, 17.915], [1.034, 8.029, 18.506], [6.924, 2.779, 22.315], [4.082, 3.488, 12.992], [7.514, 2.668, 13.29], [4.607, 2.402, 15.415], [8.224, 1.885, 15.289], [2.821, 2.992, 19.29], [9.269, 10.247, 15.873], [3.225, 7.169, 15.799], [10.13, 6.412, 13.85], [10.088, 3.152, 15.649], [7.082, 3.678, 16.03], [1.273, 10.114, 14.75], [1.112, 4.876, 14.828]]}, "structure_after_r2SCAN": {"cell_angstrom": [10.5, 10.5, 29.0], "elements": "Si Si O O Si O Si O Si Si O O O O O O Si O O Si O O Si O O O O O Si O O O O Si O O Si Si O O Si O Si Si O O Si Si O O O O O O Si O O O O O O O Si O O Si O Si Si O O Si O O O O O O Hf O Hf O O O Hf O O O O O O O Hf O O Hf O O O Hf O Hf Hf Hf Hf O Hf O Hf Hf O Hf O O O O O Hf O O Hf Hf O O Hf Hf O O O O O O O O O Hf Hf O O O Hf O Hf Hf O O O Th O O Th Th O O Th O", "tags": "010100001110000111011110010011111110011000011100010101100011100111101110222111122111211111221222111121221221211221212112212121111211122211211112111111111111", "positions_angstrom": [[4.026, 0.804, 6.414], [8.143, 3.692, 12.239], [7.85, 9.579, 5.568], [7.579, 6.683, 10.237], [6.425, 9.243, 6.326], [7.815, 1.216, 8.782], [9.622, 6.257, 6.244], [5.628, 2.714, 9.062], [4.687, 8.045, 11.01], [3.1, 4.039, 11.845], [2.673, 5.562, 12.002], [0.784, 2.546, 5.723], [5.471, 4.987, 5.775], [0.204, 5.222, 5.543], [9.85, 6.064, 7.862], [5.241, 7.706, 9.502], [6.935, 2.122, 9.856], [1.62, 10.085, 9.898], [6.724, 6.075, 7.836], [6.281, 6.477, 9.303], [0.097, 4.061, 9.866], [3.618, 3.735, 10.387], [0.922, 2.742, 10.373], [9.876, 7.841, 5.896], [8.093, 5.905, 5.734], [0.528, 6.999, 11.767], [2.8, 4.302, 5.663], [1.184, 4.244, 7.736], [7.198, 6.664, 11.82], [6.184, 1.218, 10.934], [1.538, 6.224, 9.516], [2.054, 2.096, 9.393], [7.582, 5.252, 12.476], [4.74, 4.006, 9.311], [5.59, 5.184, 9.968], [3.598, 0.368, 7.948], [8.024, 10.09, 8.692], [1.908, 6.691, 11.06], [5.648, 7.13, 12.008], [4.524, 2.376, 6.258], [1.084, 0.961, 6.027], [5.212, 10.276, 5.942], [9.383, 9.387, 6.138], [8.394, 9.319, 11.745], [0.081, 1.458, 10.901], [4.924, 0.939, 13.266], [1.238, 4.073, 6.124], [2.177, 0.593, 8.736], [4.113, 4.438, 7.915], [4.367, 0.663, 18.224], [6.049, 7.687, 5.927], [3.103, 7.789, 11.011], [2.629, 0.649, 5.546], [8.009, 9.452, 10.175], [4.004, 2.14, 13.912], [6.734, 9.429, 7.928], [9.28, 9.691, 7.743], [1.032, 0.646, 7.614], [7.834, 3.228, 10.669], [1.676, 3.193, 11.812], [1.778, 10.337, 12.504], [10.432, 10.447, 5.445], [4.257, 4.004, 6.358], [7.294, 10.161, 12.637], [9.717, 3.954, 12.679], [0.781, 10.485, 11.289], [9.95, 9.656, 11.799], [0.467, 5.274, 8.756], [5.824, 0.232, 12.122], [8.238, 7.8, 12.411], [4.949, 9.557, 11.458], [6.55, 6.152, 6.241], [5.683, 9.598, 22.634], [8.149, 8.179, 21.292], [3.134, 9.721, 22.748], [3.62, 9.231, 14.848], [9.616, 8.293, 18.136], [0.179, 1.416, 20.572], [3.819, 4.644, 18.871], [0.156, 9.749, 22.791], [9.985, 1.175, 22.438], [5.389, 5.012, 20.545], [0.427, 7.949, 20.68], [9.336, 4.347, 17.988], [9.752, 4.512, 22.305], [5.017, 5.904, 17.713], [6.968, 9.929, 19.029], [2.521, 0.598, 16.43], [0.718, 2.441, 17.98], [0.407, 6.195, 17.395], [3.245, 6.379, 22.675], [8.173, 4.327, 21.121], [6.293, 1.501, 18.628], [0.748, 2.838, 22.584], [8.618, 6.204, 22.766], [6.905, 9.783, 21.065], [6.514, 0.341, 16.487], [2.416, 1.877, 14.103], [5.3, 3.265, 18.109], [0.761, 4.243, 16.828], [5.713, 1.122, 20.829], [5.902, 7.553, 18.434], [4.388, 8.061, 22.186], [2.078, 2.834, 21.059], [8.301, 9.663, 17.348], [2.901, 8.088, 20.772], [1.79, 9.784, 21.141], [7.322, 7.917, 17.042], [4.44, 0.875, 22.439], [2.349, 1.103, 18.305], [7.493, 6.43, 19.172], [9.81, 7.854, 22.343], [0.558, 6.264, 22.647], [5.582, 8.068, 20.437], [2.978, 4.626, 20.831], [10.208, 1.217, 13.856], [5.966, 1.565, 23.446], [0.649, 2.903, 13.805], [4.729, 5.599, 15.04], [8.836, 2.784, 23.147], [7.114, 6.153, 21.248], [8.843, 6.383, 17.5], [8.224, 0.694, 21.717], [7.557, 2.416, 19.859], [4.508, 4.762, 22.34], [5.354, 4.102, 16.208], [1.876, 8.486, 16.805], [8.91, 6.225, 15.544], [2.394, 6.351, 19.042], [3.664, 2.839, 22.509], [1.592, 9.899, 19.12], [2.791, 4.512, 17.039], [1.235, 7.719, 14.418], [5.736, 6.591, 22.622], [2.918, 0.97, 20.917], [1.871, 6.288, 21.077], [9.397, 2.682, 19.036], [4.628, 8.526, 17.174], [6.196, 4.117, 23.126], [0.451, 4.479, 20.65], [4.511, 10.311, 16.334], [8.475, 1.354, 17.791], [1.103, 7.89, 18.42], [7.025, 2.632, 22.207], [4.089, 3.469, 12.962], [7.51, 2.634, 13.237], [4.658, 2.358, 15.367], [8.268, 1.76, 15.211], [2.903, 2.848, 19.179], [9.384, 10.105, 15.791], [3.278, 7.03, 15.698], [10.17, 6.31, 13.764], [10.129, 3.036, 15.59], [7.174, 3.586, 15.979], [1.311, 9.997, 14.7], [1.144, 4.787, 14.744]]}, "run_times": ["melt and quench of 2 cells with the learned potential PET-MAD, 64 runs (156 atoms): 2,173 to 4,870 s each on 4 vCPUs (AMD EPYC, Intel Xeon).", "r²SCAN relaxation, 128 runs (156 atoms): 116 to 802 s each on 16 vCPUs (AMD EPYC, Intel Xeon).", "HSE06 single point, 4 runs (156 atoms): 356 to 681 s each on 16 vCPUs (AMD EPYC, Intel Xeon)."]}